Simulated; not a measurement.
{"material": "amorphous In₂O₃", "defect": "Gd in place of In", "method": "These results are calculated by density functional theory, in the hybrid HSE06 unless a key names another functional. The film is modelled by 6 periodic cells, with no surface, which were chosen from 8 for a low energy and a wide gap. First the learned potential PET-MAD-S 1.6 quenched them from the melt at about 60 K/ps, with springs to keep hot anions from pairing. r²SCAN then aged each by keeping whichever of over 100 local disturbances lowered it, and r²SCAN+rVV10 relaxed it to zero stress. Plain r²SCAN then relaxed its atoms once more. Each site is a random In atom of a cell. The film only relaxes about the defect, and isn't melted or annealed with it, so an impurity that was there during growth may be bonded otherwise. Our plane-wave PAW DFT code relaxed each charge at fixed volume and spin, first in r²SCAN (500 eV) from distorted starts and from the neighbouring charges' structures, and then in HSE06 (450 eV) from the best of those, at the k-point (¼, ¼, ¼), with Γ too for the band edges. Spin–orbit coupling and zero-point motion are left out. Charged cells have Kumagai and Oba's correction, and vertical levels that of Gake et al., both in our own code, with the film's dielectric constants from perturbation theory in r²SCAN, at Γ in one to three of its cells.", "known_error": "In our tests, mostly on vacancies, H and main-group guests in oxides and nitrides, a site's thermodynamic level in HSE06 moved by 0.05 eV in VASP at the same structures (root mean square), by 0.2 in a cell four times as large, and by 0.2 with 60% more starts, which moved a mean of six sites by 0.1. Most hardly moved, and a few by 1 eV or more. Those starts moved HSE06's vertical levels by 0.4 eV, and formation energies in both HSE06 and r²SCAN by 0.2, apart from two sites in Si₃N₄. Where we compared them, HSE06's gaps of such cells lay from about 1.5 eV under measured ones (SiO₂ and AlN) to about 1 over (Nb₂O₅), so whether a level near an edge is in a real film's gap isn't settled.", "check_against_measurements": "In HSE06, eleven vertical levels in amorphous oxides were 0.9 eV from measured absorption, photoemission and detrapping energies (root mean square), which misses our bar of 0.6, though an absorption also has the attraction that these leave out. The error in a change was 1.2 eV, against 2.1 for predicting none. HSE06's thermodynamic levels in two silicate glasses failed against redox potentials in melts: under 80% of pairs were in order, and changes were worse than predicting none. A melt compensates each charge and these cells don't, and the errors follow the defect's charge, by about 1 eV for each unit.", "warnings": ["Where a relaxed state has an unpaired hole on the film's anions, its spin was only tried parallel to the 4f shell's."], "definitions": "A level is the Fermi level at which two relaxed charges are equal in energy, whatever barrier lies between them. A vertical level keeps the atoms of its first charge, and has no attraction between electron and hole. Each method's edges are its own highest filled and lowest empty levels of the same cell with nothing added. They can be tail states, and they and the film's own traps can lie on the miscoordinated atoms that a fast quench leaves. U is the level at which a charge gains an electron less that at which it loses one. It is given only at sites where every carrier is on or beside the defect, and the spin on the Gd changes in both steps with no bond between anions made or broken, so its mean needn't be the difference of the mean levels. A carrier counts as spread if under about half of it lies in a sphere of 15 atoms' volume. So small a cell can't hold a shallow, hydrogen-like state. A state with no unpaired electron is spin-restricted. Each method has its own state of each charge, which is the lowest that it found, except that one with a spread carrier has to be 0.7 eV lower to count, and one with a carrier trapped elsewhere 0.5 eV. Charges that weren't tried can be lower, as the film itself can trap further carriers. A bond is any contact within 0.45 Å of the covalent radii's sum that no third atom bridges at over 80°. Formation energies have the Fermi level at the method's own valence edge, and exchange atoms with hcp Gd and tetragonal In. They leave out what the glass itself gained, where undoing the defect shows a gain. If the Gd held all the change, its formal valence would be the charge plus 3. An atom's spin or share is that in its Voronoi cell.", "charges_tried": ["+1", "0", "−1"], "site": "4 of 6", "place_angstrom": [8.77, 4.31, 2.78], "bonds_of_the_In_that_was_there_in_r2scan": "O at 2.06, O at 2.07, O at 2.17, O at 2.19, O at 2.19 Å", "the_host_cells_atoms_by_number_of_bonds_in_r2scan": {"In": {"5": 16, "6": 25, "7": 1}, "O": {"3": 15, "4": 48}}, "structure_before_relaxing_made_from_the_r2scan_host": {"lattice_angstrom": [[11.065, -0.025, -0.082], [-0.024, 11.405, -0.085], [-0.082, -0.088, 11.053]], "positions_angstrom": {"In1": [8.84, 1.53, 5.08], "In2": [5.05, 3.74, 8.71], "In3": [10.46, 8.5, 9.75], "In4": [7.04, 4.01, 0.15], "In5": [0.55, 2.25, 2.66], "In6": [9.03, 1.55, -0.04], "In7": [5.13, 9.48, 7.34], "In8": [0.95, 8.67, 1.76], "In9": [2.78, 7.56, 5.02], "In10": [10.3, 5.1, -0.12], "In11": [3.5, 0.3, 2.47], "In12": [4.04, 6.33, 2.35], "In13": [6.45, 11.08, 4.79], "In14": [0.79, 10.84, 4.86], "In15": [10.57, 0.5, 8.07], "In16": [8.68, 9.42, 6.64], "In17": [0.68, 5.56, 2.95], "In18": [6.05, 3.69, 5.42], "In19": [9.14, 5.66, 5.47], "In20": [1.12, 0.3, 11.08], "In21": [3.44, 1.23, 5.98], "In22": [7.94, 6.73, 8.48], "In23": [7.13, 9.77, 10.16], "In24": [9.36, 10.49, 2.14], "In25": [3.61, 3.4, 1.03], "In26": [8.83, 3.24, 8.22], "In27": [1.51, 9.59, 7.67], "In28": [0.26, 3.2, 5.63], "In29": [6.09, 9.17, 1.9], "In30": [4.16, 6.69, 7.74], "In31": [2.34, 1.89, 8.66], "In32": [6.37, 7.32, 4.93], "In33": [6.74, 1.19, 2.37], "In34": [3.03, 4.42, 5.59], "In35": [4.85, 0.81, 10.42], "In36": [8.91, 7.4, 1.44], "In37": [6.61, 1.07, 7.85], "In38": [2.28, 6.29, -0.33], "In39": [5.52, 6.6, 10.56], "In40": [0.46, 5.95, 7.73], "In41": [3.27, 9.35, 10.58], "O42": [2.46, 5.11, 1.43], "O43": [6.79, 9.26, 5.71], "O44": [5.92, 10.83, 8.83], "O45": [1.77, 0.32, 7.19], "O46": [2.2, 1.81, 1.49], "O47": [1.46, 8.16, 10.7], "O48": [3.85, 5.66, 9.51], "O49": [8.24, 0.14, 3.56], "O50": [5.25, 4.88, 1.05], "O51": [11.07, 9.81, 3.15], "O52": [3.38, 8.84, 8.47], "O53": [11.06, 6.64, 1.18], "O54": [1.44, 3.82, 3.94], "O55": [8.21, 5.45, 1.16], "O56": [10.47, 10.43, 6.42], "O57": [7.01, 3.02, 7.22], "O58": [8.24, 7.32, 6.39], "O59": [6.63, 5.13, 9.47], "O60": [3.58, 2.87, 10.08], "O61": [9.71, 6.15, 3.46], "O62": [7.8, 11.31, 0.62], "O63": [2.48, 11.9, 4.15], "O64": [3.86, 5.81, 4.33], "O65": [0.76, 5.15, 9.63], "O66": [1.99, 7.34, 3.07], "O67": [10.56, 0.79, 1.21], "O68": [7.02, 8.07, 0.27], "O69": [0.31, 10.41, 9.38], "O70": [11.19, 5.28, 5.73], "O71": [10.65, 3.9, 1.74], "O72": [10.04, 2.18, 6.87], "O73": [2.97, 0.06, 9.98], "O74": [0.15, 7.96, 7.95], "O75": [4.93, 11.21, 6.18], "O76": [8.68, 1.02, 8.98], "O77": [7.92, 2.69, 1.58], "O78": [5.33, 7.76, 3.17], "O79": [5.12, 10.16, 11.28], "O80": [4.01, 7.57, 0.57], "O81": [4.88, 1.68, 1.44], "O82": [0.49, 1.75, 9.63], "O83": [9.27, 5.19, 7.66], "O84": [5.41, 10.93, 2.96], "O85": [4.22, 2.85, 4.88], "O86": [8.98, 3.46, 10.27], "O87": [7.91, 0.17, 6.43], "O88": [4.85, 4.81, 6.9], "O89": [4.44, 1.85, 7.85], "O90": [9.27, 6.75, 10.09], "O91": [8.03, 8.84, 2.69], "O92": [10.06, 9.13, 0.68], "O93": [2.37, 6.24, 6.73], "O94": [9.25, 3.55, 4.64], "O95": [10.9, 1.33, 4.36], "O96": [4.63, 7.86, 6.05], "O97": [5.95, 7.7, 8.6], "O98": [6.3, 2.27, 9.95], "O99": [6.77, 1.96, 4.41], "O100": [7.1, 5.35, 4.65], "O101": [8.53, 9.07, 8.74], "O102": [2.01, 3.03, 6.82], "O103": [2.29, 10.34, 1.26], "O104": [1.96, 9.29, 5.66], "Gd105": [8.77, 4.31, 2.78]}}, "gap_in_hse06_ev": 2.11, "gap_in_r2scan_ev": 1.12, "levels": [{"charges": "+1/0", "above_valence_edge_in_hse06_ev": 0.67, "below_conduction_edge_in_hse06_ev": 1.44, "above_valence_edge_in_r2scan_ev": -0.02, "notes_on_hse06": ["Here the spin changes on the atoms beside the Gd, and hardly on the Gd itself."]}, {"charges": "0/−1", "above_valence_edge_in_hse06_ev": null, "below_conduction_edge_in_hse06_ev": null, "notes_on_hse06": ["Here there is no value, as a carrier is spread over the cell at charge −1."]}], "vertical_levels": [{"from_charge": "+1", "to_charge": "0", "above_valence_edge_in_hse06_ev": 2.09, "below_conduction_edge_in_hse06_ev": 0.03}], "states_in_hse06": [{"charge": "+1", "unpaired_electrons": 8, "carriers": "on or beside the defect", "lowest_of_the_charges_tried_at_fermi_levels": "below 0.67 eV", "formation_energy_in_r2scan_ev": -4.57, "correction_included_in_hse06_ev": 0.21, "bonds_of_the_added_Gd": "O at 2.21, O at 2.22, O at 2.30, O at 2.43, O at 2.43, O at 2.49, O at 2.50 Å", "atoms_with_most_spin": [{"atom": "Gd105", "spin": 6.97}, {"atom": "O61", "spin": 0.79, "from_the_added_atom_angstrom": 2.5, "bonds": "In at 2.18, In at 2.18, Gd at 2.50 Å"}, {"atom": "O70", "spin": 0.12, "from_the_added_atom_angstrom": 4.1, "bonds": "In at 2.04, In at 2.09, In at 2.14 Å"}], "other_minima": [{"uncorrected_energy_over_this_in_hse06_ev": 0.08, "unpaired_electrons": 8, "carriers": "some trapped elsewhere in the film"}, {"uncorrected_energy_over_this_in_hse06_ev": 0.18, "unpaired_electrons": 8, "carriers": "some trapped elsewhere in the film"}], "unpaired_electrons_tried_in_either_method": [8], "starts": {"HSE06": 3, "r²SCAN": 16}, "largest_force_ev_per_angstrom": 0.034, "relaxed_positions_of_atoms_that_moved_over_0.15_angstrom": {"In13": [6.52, 10.87, 4.74], "In19": [9.14, 5.58, 5.72], "In36": [8.8, 7.52, 1.17], "O53": [10.87, 6.68, 1.38], "O57": [7.14, 2.93, 7.1], "O58": [8.34, 7.29, 6.52], "O61": [9.95, 6.05, 3.75], "O77": [7.87, 2.63, 1.4], "O83": [9.29, 5.15, 7.8], "O94": [9.4, 3.6, 4.85], "O99": [7.08, 2.52, 4.03], "Gd105": [8.45, 4.22, 2.96]}}, {"charge": "0", "unpaired_electrons": 7, "carriers": "on or beside the defect", "lowest_of_the_charges_tried_at_fermi_levels": "above 0.67 eV", "formation_energy_in_r2scan_ev": -4.59, "bonds_of_the_added_Gd": "O at 2.22, O at 2.23, O at 2.33, O at 2.34, O at 2.45, O at 2.46, O at 2.48 Å", "atoms_with_most_spin": [{"atom": "Gd105", "spin": 6.98}], "unpaired_electrons_tried_in_either_method": [7], "starts": {"HSE06": 1, "r²SCAN": 9}, "largest_force_ev_per_angstrom": 0.019, "relaxed_positions_of_atoms_that_moved_over_0.15_angstrom": {"In13": [6.52, 10.88, 4.72], "In17": [0.52, 5.56, 3.03], "O57": [7.1, 2.94, 7.1], "O71": [10.52, 3.92, 1.83], "O77": [7.87, 2.61, 1.36], "O94": [9.4, 3.63, 4.78], "O99": [7.04, 2.51, 4.03], "Gd105": [8.36, 4.27, 2.93]}}, {"charge": "−1", "unpaired_electrons": 8, "carriers": "some spread over the cell", "bonds_of_the_added_Gd": "O at 2.22, O at 2.23, O at 2.33, O at 2.35, O at 2.44, O at 2.45, O at 2.48 Å", "atoms_with_most_spin": [{"atom": "Gd105", "spin": 6.98}], "unpaired_electrons_tried_in_either_method": [8], "starts": {"HSE06": 2, "r²SCAN": 10}, "largest_force_ev_per_angstrom": 0.017, "relaxed_positions_of_atoms_that_moved_over_0.15_angstrom": {"In13": [6.52, 10.88, 4.72], "In17": [0.53, 5.56, 3.03], "O57": [7.12, 2.94, 7.08], "O71": [10.52, 3.92, 1.83], "O77": [7.87, 2.61, 1.36], "O94": [9.4, 3.64, 4.78], "O99": [7.04, 2.52, 4.02], "Gd105": [8.37, 4.26, 2.92]}}]}